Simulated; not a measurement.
{"reaction": "[Cd(C₅H₇O₂)(H₂O)₄]⁺ ⇌ [Cd(C₅H₇O₂)(OH)(H₂O)₃] + H⁺", "what": "Loss of a proton from Cd(II) with 1 × acetylacetonate, at a net charge of +1", "ligand": {"name": "acetylacetonate", "as_a_neutral_molecule": "C₅H₈O₂", "SMILES_without_its_movable_protons,_and_with_its_donors_numbered": "CC(=[O:1])[CH-:3]C(C)=[O:2]"}, "about": "An equilibrium in water at 25 °C and infinite dilution, of the sort that decides what wet etches, cleans and polishes dissolve and keep in solution. A complex here has one central atom, and is given in its lowest form found, with whatever number of bound waters that has. Ions and ligands are crossed to fill series, so many of these species would really precipitate, polymerise or react further, or form too slowly to be seen, and none of that is considered.", "series": ["Loss of a proton from M(II) with 1 × acetylacetonate, at a net charge of +1", "Loss of a proton from Cd(II) with 1 × L, at a net charge of +1", "Loss of a proton from Cd(II) with n × acetylacetonate, at a net charge of +2 − n", "Loss of a proton from Cd(II) with 1 × acetylacetonate, at a net charge of q"], "method": {"solvent": "There are two models of the water, both inside a continuum. The fuller one gives each solute 12 explicit outer waters, beyond any that are bound to its centre. The other has no outer waters. The continuum has no hydrogen bonds, and hydrates small or highly charged ions too weakly, so without outer waters a reaction that neutralises charge is often too favourable by many powers of ten.", "structures": "The learned potential OrbMol-v2, with a cheap continuum and corrections from DFT, searched the number of bound waters, the donors, the protons' places, the shape and the conformation. The lowest forms were then relaxed in B3LYP-D4 by PySCF, in C-PCM water with SMD's radii, with def2-SVP on H to F, def2-TZVP on heavier atoms (less the main groups' f functions), and diffuse functions on N, chalcogens and halogens. They were ranked by their free energy in ωB97M-V, the main method, less 8 kJ/mol for each bound water, which is our estimate of its gain from outer waters. The lowest was given outer waters, as were any close second and any likely form with one or two more bound waters, which may last only among outer ones. The lowest of those was then taken, by that method and the potential's vibrations, or by DFT's own where those were in doubt. It's used in every method. The model with no outer waters uses the form from which that cluster was begun, which needn't be its own lowest. Except under its clusters, a species is described below as it is with no outer waters.", "outer_waters": "The learned potential searched about 250 arrangements of the outer waters on that form, and B3LYP-D4 relaxed the whole of the likeliest cluster in which the solute keeps its protons and ligands. Its vibrations are from one-sided differences of DFT's forces, less the potential's estimate of their anharmonic error. A solute X has the chemical potential of X(H₂O)₁₂, less that of (H₂O)₁₂ at a twelfth of the liquid's concentration. One minimum so stands for the liquid's many arrangements. Bound waters may come off as it relaxes, which leaves more than 12 outer ones, and those further ones are subtracted at water's own chemical potential. The solute's conformation isn't searched again among the waters, so it may keep an inner hydrogen bond that they would really open. A free ligand, or an ion with only water's ligands, usually has the mean of two or three independent searches. Any CCSD(T) value with outer waters is ωB97M-V's, plus what CCSD(T) changes in the reaction without them, in which each proton is for this counted as H₃O⁺ less H₂O. There is none if a species has another form among the waters.", "free_energies": "All methods share the terms for nuclear motion: a rigid rotor with B3LYP-D4's unscaled harmonic vibrations, from differences of its forces, with Grimme's free-rotor entropy for modes under about 100 cm⁻¹. Small imaginary wavenumbers, which waters' nearly free turns often give, count as real. The terms include the spin's multiplicity and the symmetry number, which for a complex and its clusters is that of its donors on the nearest ideal polyhedron, halved if it's chiral and its ligand isn't. A linear complex has the whole molecule's, if that is larger. Other forms, conformers and orbital degeneracy aren't counted. Solutes are at 1 mol/L, and water is the pure liquid.", "energies": "Final energies are single points by PySCF, in the def2-TZVPD basis with density fitting, in SMD's continuum of water at 25 °C, with SMD18's radii for Br and I and at least 2 Å for each metal. Elements past Kr have def2's scalar-relativistic core potentials, and there is no other relativity, no spin–orbit coupling and no counterpoise correction. The second continuum is C-PCM, with 1.2 times the van der Waals radii (1.32 Å for H, and at least 2.4 Å for metals) and no surface tensions. The values in a vacuum are on the same structures. There most ions with two or more negative charges don't bind their last electrons, which only the basis holds in.", "water": "With outer waters, a water molecule's chemical potential is the step from (H₂O)₁₂ to (H₂O)₁₃, by the means of about 16 searches of each. Without them, it's that of one molecule in the continuum, at 55.34 mol/L.", "protons": "With outer waters, the proton's chemical potential is calculated, as the step from (H₂O)₁₂ to H⁺(H₂O)₁₂. Without them it isn't calculated: its hydration free energy is −1112.5 kJ/mol, which Tissandier and colleagues derived from measurements (as given by Kelly, Cramer and Truhlar, J. Phys. Chem. B 111, 408).", "properties": "Charges, spins and Wiberg's bond orders are of ωB97M-V's orbitals in SMD, in intrinsic atomic orbitals that are built on the free atoms' Hartree–Fock orbitals. The frontier levels are that calculation's too, where the lowest empty one is often a diffuse state, and the dipole is about the centre of mass.", "tests": "Of 464 species that were searched again with twice the starts, 13 came out over 14 kJ/mol lower with outer waters, which is 2.5 powers of ten in a constant, and 13 as much higher. The largest fall was 25 kJ/mol. Of 925 searches of outer waters on ions that had several, 1 ended over 25 kJ/mol above their middle one, or the lower of two. Such a stray is left out, but wouldn't be noticed in a complex with a ligand, which nearly always has only one. In 189 reactions with no outer waters, ωB97M-V/def2-QZVPPD was 2.9 kJ/mol from the main method on average (4.2% of their free energies' mean size). In 189 reactions with no outer waters, ωB97M-V by Psi4 was 0.9 kJ/mol from the main method on average (1.3% of their free energies' mean size).", "runs": "The runs below include those on rival forms, whose warnings needn't apply to the forms that are used."}, "results": [{"model": "with 12 outer waters", "equation": "[Cd(C₅H₇O₂)(H₂O)₄]⁺ ⇌ [Cd(C₅H₇O₂)(OH)(H₂O)₃] + H⁺", "known_error": "Against 183 pKa values of complexes and oxoacids that were measured, or follow from measured constants, ωB97M-V's values with 12 outer waters were 1.6 powers of ten off on average (26% of their mean size), with a mean error of −0.3. The other methods' average misses were: PBE0-D3(BJ) 2.2, r²SCAN-D4 2.6, CCSD(T) 2.1 (on 81). Between like-charged cases that differ only in the ion or the ligand, the 1548 changes were off by 55% of their measured mean size, and 90% of the 1221 of a power of ten or more had the right sign. Within one oxidation state, the 563 changes were off by 80% of their measured mean size, and 85% of the 362 of a power of ten or more had the right sign. The check of ωB97M-V, whose marks were 2 powers of ten, 50% and 85%, was missed. For the 50 with this case's charges, the mean error was −0.1, with a standard deviation of 2.5. For the 7 with this ion, the mean error was −0.4, with a standard deviation of 1.8. Too few have this ligand to give an error for those.", "scatter": "Independent searches of one solute's outer waters scatter by about 6 kJ/mol, which here is a standard deviation of about 1.4 in the value.", "pKa": {"ωB97M-V": 10.3, "PBE0-D3(BJ)": 8.2, "r²SCAN-D4": 7.6}, "agreement": "The 3 methods agree in sign, and span 2.7, or 26% of ωB97M-V's value. They share the structures and the model of the water, whose errors aren't in that spread."}, {"model": "with no outer waters", "equation": "[Cd(C₅H₇O₂)(H₂O)₅]⁺ ⇌ [Cd(C₅H₇O₂)(OH)(H₂O)₂] + 2 H₂O + H⁺", "known_error": "Against 184 pKa values of complexes and oxoacids that were measured, or follow from measured constants, ωB97M-V's values with no outer waters were 3.7 powers of ten off on average (61% of their mean size), with a mean error of −1.6. The other methods' average misses were: PBE0-D3(BJ) 3.7, r²SCAN-D4 3.6, LC-ωPBE-D3(BJ) 3.8, CCSD(T) 4.3 (on 98). Between like-charged cases that differ only in the ion or the ligand, the 1583 changes were off by 91% of their measured mean size, and 87% of the 1256 of a power of ten or more had the right sign. Within one oxidation state, the 564 changes were off by 118% of their measured mean size, and 85% of the 363 of a power of ten or more had the right sign. The check of ωB97M-V, whose marks were 2 powers of ten, 50% and 85%, was missed. For the 50 with this case's charges, the mean error was −2.6, with a standard deviation of 3.1. For the 7 with this ion, the mean error was +0.0, with a standard deviation of 1.5. Too few have this ligand to give an error for those.", "pKa": {"ωB97M-V": 6.8, "PBE0-D3(BJ)": 8.2, "r²SCAN-D4": 8.9, "LC-ωPBE-D3(BJ)": 7.7}, "agreement": "The 4 methods agree in sign, and span 2.1, or 31% of ωB97M-V's value. They share the structures and the model of the water, whose errors aren't in that spread.", "in_another_continuum": {"ωB97M-V in C-PCM": 7.8}}], "free_energy's_parts_kJ_per_mol": {"ωB97M-V energy in a vacuum": 1172.9, "ωB97M-V SMD solvation": 94.5, "the protons' cited hydration": -1112.5, "B3LYP-D4 nuclear motion, with spin and symmetry": -115.9, "total with no outer waters": 38.9, "ωB97M-V change to the model with outer waters": 20.0, "total with 12 outer waters": 58.9}, "species": [{"species": "[Cd(C₅H₇O₂)(H₂O)₅]⁺", "spin": "singlet", "coordination_number": 7, "shape": "pentagonal bipyramidal", "opposite_each_other": ["H₂O and H₂O"], "bonds_to_the_centre": [{"donor": "carbonyl O of C₅H₇O₂", "B3LYP-D4_lengths_Å": [2.321, 2.329], "ωB97M-V_bond_orders": [0.11, 0.11]}, {"donor": "H₂O", "B3LYP-D4_lengths_Å": [2.356, 2.378, 2.383, 2.486, 2.488], "ωB97M-V_bond_orders": [0.1, 0.1, 0.1, 0.07, 0.07]}], "ωB97M-V_charges_e": {"Cd": 1.59, "C₅H₇O₂": -0.79, "H₂O, on average": 0.04}, "most_positive_proton": {"on": "O", "ωB97M-V_charge_e": 0.43, "B3LYP-D4_bond_length_Å": 0.971}, "ωB97M-V_levels_eV": {"highest filled": -8.681, "lowest empty": 0.409}, "ωB97M-V_dipole_D": 6.11, "ωB97M-V_SMD_solvation_energy_kJ_per_mol": -296.5, "B3LYP-D4_zero_point_energy_kJ_per_mol": 606.9, "symmetry_number": 2, "searched": {"relaxations by the learned potential": 660, "constitutions ranked by DFT": 81, "forms that DFT began to relax": 10}, "other_forms": [{"form": "[Cd(C₅H₇O₂)(H₂O)₄]⁺", "spin": "singlet", "shape": "octahedral", "donors": {"carbonyl O of C₅H₇O₂": 2, "H₂O": 4}, "free_energy_above_it_with_no_outer_waters_kJ_per_mol": {"ωB97M-V": -19.8, "PBE0-D3(BJ)": -23.8, "r²SCAN-D4": -16.7, "LC-ωPBE-D3(BJ)": -26.8}}, {"form": "[Cd(C₅H₇O₂)(H₂O)₃]⁺", "spin": "singlet", "shape": "trigonal bipyramidal", "donors": {"carbonyl O of C₅H₇O₂": 2, "H₂O": 3}, "free_energy_above_it_with_no_outer_waters_kJ_per_mol": {"ωB97M-V": -10.0, "PBE0-D3(BJ)": -17.2, "r²SCAN-D4": -4.1, "LC-ωPBE-D3(BJ)": -21.3}}], "B3LYP-D4_harmonic_wavenumbers_cm⁻¹": "28 38 45 54 66 70 74 83 85 97 100 101 112 114 124 128 133 156 162 170 200 224 228 243 249 261 273 277 372 387 395 401 418 425 428 488 504 536 550 569 581 587 657 676 806 949 950 1024 1025 1032 1036 1217 1277 1354 1356 1385 1424 1425 1429 1445 1545 1564 1566 1571 1581 1585 1600 3031 3031 3106 3106 3150 3150 3211 3644 3655 3744 3752 3757 3813 3815 3823 3827 3835", "B3LYP-D4_atoms_Å": "Cd 0.000 0.000 0.000; C -4.013 1.159 -1.818; C -2.631 0.550 -1.796; O -1.785 1.099 -1.015; C -2.362 -0.559 -2.627; C -1.118 -1.209 -2.775; C -1.001 -2.343 -3.766; O -0.055 -0.909 -2.135; H -3.934 2.229 -2.073; H -4.685 0.664 -2.531; H -4.448 1.100 -0.807; H -3.184 -0.924 -3.243; H -0.688 -3.257 -3.233; H -0.209 -2.107 -4.495; H -1.940 -2.539 -4.301; O -1.514 -1.715 0.667; O -0.922 1.830 1.407; O 1.644 1.589 -0.570; O 1.007 -0.300 2.133; O 1.767 -1.720 -0.330; H -2.009 -1.472 1.466; H -2.190 -1.826 -0.022; H -1.348 1.511 2.218; H -1.646 1.945 0.761; H 1.376 2.480 -0.291; H 1.744 1.649 -1.534; H 0.421 -0.048 2.864; H 1.225 -1.233 2.292; H 2.657 -1.334 -0.361; H 1.494 -1.817 -1.262", "its_clusters_with_outer_waters": [{"its_form_in_this_cluster": {"form": "[Cd(C₅H₇O₂)(H₂O)₄]⁺", "spin": "singlet", "shape": "octahedral", "donors": {"carbonyl O of C₅H₇O₂": 2, "H₂O": 4}}, "hydrogen_bonds_given_to_the_outer_waters": 7, "hydrogen_bonds_taken_from_them": 4, "ωB97M-V_charge_on_them_e": 0.25, "B3LYP-D4_bonds_to_the_centre_Å": {"carbonyl O of C₅H₇O₂": [2.275, 2.294], "H₂O": [2.325, 2.338, 2.36, 2.38]}, "ωB97M-V_chemical_potential_less_that_with_no_outer_waters_kJ_per_mol": -20.6}], "the_first_cluster's_B3LYP-D4_atoms_Å": "Cd 0.000 0.000 0.000; C -3.646 2.652 -0.741; C -2.588 1.615 -1.030; O -1.941 1.186 -0.013; C -2.388 1.211 -2.366; C -1.443 0.296 -2.876; C -1.398 0.062 -4.367; O -0.594 -0.366 -2.186; H -3.159 3.554 -0.333; H -4.224 2.928 -1.631; H -4.326 2.273 0.039; H -3.040 1.678 -3.104; H -1.485 -1.018 -4.569; H -0.414 0.384 -4.748; H -2.187 0.601 -4.906; O -1.353 -1.874 0.566; O -1.505 2.625 2.247; O 0.978 1.972 -0.789; O 0.793 0.160 2.179; O 1.894 -1.388 -0.235; H -1.332 -2.082 1.534; H -2.274 -1.639 0.372; H -1.433 1.912 2.912; H -1.766 2.146 1.422; H 1.077 2.644 -0.074; H 1.855 1.825 -1.214; H 0.075 0.312 2.846; H 1.143 -0.747 2.377; H 2.662 -0.818 0.037; H 2.002 -1.503 -1.207; O -1.004 -2.381 3.229; H -1.356 -3.199 3.611; H -0.040 -2.535 3.090; O 1.861 -1.083 -2.966; H 0.897 -0.868 -2.861; H 1.935 -1.669 -3.732; O 3.237 1.195 -2.137; H 2.841 0.412 -2.582; H 3.673 1.736 -2.835; O 3.940 0.313 0.344; H 3.605 0.986 0.988; H 3.859 0.719 -0.551; O 0.860 3.678 1.364; H 0.742 4.632 1.247; H 0.008 3.340 1.749; O 4.133 -2.517 3.416; H 4.458 -3.409 3.609; H 4.731 -2.172 2.704; O 2.865 1.938 2.273; H 2.143 1.272 2.368; H 2.369 2.723 1.961; O 5.701 -1.448 1.440; H 5.115 -0.802 0.972; H 5.944 -2.102 0.767; O 1.620 -2.419 2.398; H 1.737 -2.403 1.428; H 2.532 -2.502 2.781; O -1.234 0.318 3.963; H -1.311 -0.655 3.860; H -0.887 0.471 4.874; O 4.469 2.726 -4.080; H 5.387 2.945 -3.853; H 4.038 3.587 -4.204; O -0.241 0.780 6.498; H 0.645 1.174 6.466; H -0.774 1.424 6.991"}, {"species": "[Cd(C₅H₇O₂)(OH)(H₂O)₂]", "spin": "singlet", "coordination_number": 5, "shape": "distorted trigonal bipyramidal", "opposite_each_other": ["H₂O and carbonyl O of C₅H₇O₂"], "bonds_to_the_centre": [{"donor": "carbonyl O of C₅H₇O₂", "B3LYP-D4_lengths_Å": [2.221, 2.276], "ωB97M-V_bond_orders": [0.14, 0.12]}, {"donor": "OH", "B3LYP-D4_lengths_Å": [2.12], "ωB97M-V_bond_orders": [0.28]}, {"donor": "H₂O", "B3LYP-D4_lengths_Å": [2.397, 2.443], "ωB97M-V_bond_orders": [0.08, 0.07]}], "ωB97M-V_charges_e": {"Cd": 1.56, "C₅H₇O₂": -0.83, "H₂O, on average": 0.05, "OH": -0.82}, "most_positive_proton": {"on": "O", "ωB97M-V_charge_e": 0.427, "B3LYP-D4_bond_length_Å": 0.971}, "ωB97M-V_levels_eV": {"highest filled": -8.65, "lowest empty": 0.553}, "ωB97M-V_dipole_D": 11.33, "ωB97M-V_SMD_solvation_energy_kJ_per_mol": -140.4, "B3LYP-D4_zero_point_energy_kJ_per_mol": 445.5, "symmetry_number": 0.5, "searched": {"relaxations by the learned potential": 220, "constitutions ranked by DFT": 31, "forms that DFT began to relax": 9}, "other_forms": [{"form": "[Cd(C₅H₇O₂)(OH)(H₂O)]", "spin": "singlet", "shape": "tetrahedral", "donors": {"carbonyl O of C₅H₇O₂": 2, "H₂O": 1, "OH": 1}, "free_energy_above_it_with_no_outer_waters_kJ_per_mol": {"ωB97M-V": -0.5, "PBE0-D3(BJ)": -4.5, "r²SCAN-D4": 1.8, "LC-ωPBE-D3(BJ)": -5.2}}, {"form": "[Cd(C₅H₇O₂)(OH)]", "spin": "singlet", "shape": "trigonal planar", "donors": {"carbonyl O of C₅H₇O₂": 2, "OH": 1}, "free_energy_above_it_with_no_outer_waters_kJ_per_mol": {"ωB97M-V": 15.4, "PBE0-D3(BJ)": 7.9, "r²SCAN-D4": 19.3, "LC-ωPBE-D3(BJ)": 7.8}}], "B3LYP-D4_harmonic_wavenumbers_cm⁻¹": "18 30 47 65 72 73 82 86 93 94 109 118 143 163 165 172 218 232 252 338 383 409 411 432 438 476 551 577 661 673 703 806 942 951 1023 1027 1032 1035 1224 1270 1354 1356 1384 1424 1424 1429 1446 1544 1572 1574 1599 3031 3032 3106 3106 3151 3152 3209 3751 3762 3807 3828 3839", "B3LYP-D4_atoms_Å": "Cd 0.000 0.000 0.000; C -2.349 -2.507 2.985; C -2.086 -1.573 1.826; O -0.935 -1.023 1.805; C -3.115 -1.373 0.877; C -3.102 -0.522 -0.246; C -4.352 -0.418 -1.087; O -2.118 0.197 -0.637; H -3.359 -2.938 2.963; H -2.207 -1.959 3.931; H -1.606 -3.321 2.969; H -4.041 -1.918 1.053; H -4.684 0.633 -1.114; H -5.170 -1.046 -0.711; H -4.117 -0.709 -2.124; O 0.361 -2.226 -0.811; O 0.392 0.723 -2.301; O 1.736 1.066 0.587; H 1.860 0.934 1.539; H 1.280 0.484 -2.611; H 0.529 -2.241 -1.768; H -0.214 0.292 -2.924; H -0.458 -2.736 -0.694", "forms_compared_with_outer_waters": {"about": "Each is from its own search, and as DFT left it. Their free energies are by ωB97M-V and the learned potential's vibrations, and are unsure by about 10 kJ/mol. ", "forms": [{"form": "[Cd(C₅H₇O₂)(OH)(H₂O)₃]", "spin": "singlet", "shape": "octahedral", "donors": {"carbonyl O of C₅H₇O₂": 2, "H₂O": 3, "OH": 1}, "free_energy_kJ_per_mol": 0}, {"form": "[Cd(C₅H₇O₂)(OH)(H₂O)₂]", "spin": "singlet", "shape": "trigonal bipyramidal", "donors": {"carbonyl O of C₅H₇O₂": 2, "H₂O": 2, "OH": 1}, "free_energy_kJ_per_mol": 4}]}, "its_clusters_with_outer_waters": [{"its_form_in_this_cluster": {"form": "[Cd(C₅H₇O₂)(OH)(H₂O)₃]", "spin": "singlet", "shape": "octahedral", "donors": {"carbonyl O of C₅H₇O₂": 2, "H₂O": 3, "OH": 1}}, "hydrogen_bonds_given_to_the_outer_waters": 7, "hydrogen_bonds_taken_from_them": 6, "ωB97M-V_charge_on_them_e": -0.11, "B3LYP-D4_bonds_to_the_centre_Å": {"carbonyl O of C₅H₇O₂": [2.302, 2.303], "OH": [2.189], "H₂O": [2.401, 2.426, 2.463]}, "ωB97M-V_chemical_potential_less_that_with_no_outer_waters_kJ_per_mol": -25.7}], "the_first_cluster's_B3LYP-D4_atoms_Å": "Cd 0.000 0.000 0.000; C -2.032 3.863 1.518; C -0.914 2.929 1.128; O -1.287 1.776 0.699; C 0.412 3.370 1.255; C 1.606 2.683 0.934; C 2.915 3.404 1.151; O 1.684 1.501 0.462; H -2.669 4.048 0.637; H -1.669 4.821 1.911; H -2.666 3.371 2.274; H 0.539 4.379 1.645; H 2.782 4.385 1.623; H 3.417 3.539 0.178; H 3.578 2.782 1.772; O 0.011 -0.794 2.292; O -2.185 -1.136 -0.018; O 0.962 -1.787 -0.822; O -0.164 0.923 -2.210; H -0.896 -0.616 2.600; H 0.065 -1.775 2.177; H -2.118 -2.119 0.082; H -2.572 -0.809 0.827; H 0.834 -2.511 -0.190; H -0.174 0.109 -2.771; H -1.065 1.314 -2.249; O 4.120 0.657 -0.446; H 4.459 1.396 -0.972; H 3.245 0.972 -0.104; O 3.390 -1.645 -1.827; H 3.741 -0.821 -1.418; H 2.476 -1.737 -1.411; O 2.631 -1.457 -4.414; H 2.997 -1.517 -3.488; H 2.959 -2.248 -4.866; O 0.079 -1.576 -3.283; H 0.381 -1.790 -2.346; H 0.902 -1.591 -3.821; O -2.125 -4.727 -2.302; H -2.856 -5.333 -2.496; H -2.304 -3.914 -2.850; O -2.712 1.984 -1.708; H -3.209 1.151 -1.878; H -2.385 1.907 -0.784; O -2.065 -3.848 0.235; H -2.101 -4.228 -0.687; H -2.839 -4.202 0.697; O -3.753 -0.556 -2.114; H -4.686 -0.728 -1.915; H -3.250 -0.821 -1.298; O -2.445 -2.455 -3.739; H -1.513 -2.134 -3.652; H -2.975 -1.803 -3.229; O -4.203 4.293 -1.920; H -3.701 3.447 -1.835; H -4.981 4.173 -1.357; O -2.754 0.163 2.316; H -3.605 0.451 2.678; H -2.389 0.930 1.814; O 0.232 -3.439 1.642; H -0.599 -3.708 1.181; H 0.425 -4.146 2.276"}], "run_times": ["a search by a learned potential (OrbMol-v2, with a cheap continuum), with single points by B3LYP-D4 in C-PCM water in PySCF (33 atoms): 859 s on 16 vCPUs (AMD EPYC).", "relaxation of the likeliest forms by B3LYP-D4 in C-PCM water, in PySCF, 3 runs (29 to 30 atoms): 282 to 1,574 s each on 8 vCPUs (AMD EPYC, Intel Xeon).", "a search by a learned potential (OrbMol-v2, with a cheap continuum), with single points and forces by B3LYP-D4 in C-PCM water in PySCF, 3 runs (30 to 33 atoms): 584 to 678 s each on 16 vCPUs (Intel Xeon).", "a search by a learned potential (OrbMol-v2, with a cheap continuum), with single points by B3LYP-D4 in C-PCM water in PySCF (3 atoms): 18 s on 8 vCPUs (AMD EPYC).", "relaxation of the likeliest forms by B3LYP-D4 in C-PCM water, in PySCF (3 atoms): 17 s on 4 vCPUs (AMD EPYC).", "vibrations by B3LYP-D4 in C-PCM water, in PySCF (3 atoms): 5 s on 4 vCPUs (AMD EPYC).", "def2-TZVPD single points in PySCF, in four functionals in SMD water, and in ωB97M-V also in C-PCM and a vacuum, 8 runs (3 to 27 atoms): 11 to 1,160 s each on 4 vCPUs (AMD EPYC, Intel Xeon).", "def2-TZVPD single points in PySCF, in four functionals in SMD water, and in ωB97M-V also in C-PCM and a vacuum, 2 runs (30 atoms): 673 to 842 s each on 8 vCPUs (AMD EPYC).", "vibrations by B3LYP-D4 in C-PCM water, in PySCF, 6 runs (17 to 30 atoms): 192 to 1,430 s each on 16 vCPUs (AMD EPYC, Intel Xeon).", "a search of outer waters by a learned potential (OrbMol-v2, with a cheap continuum), 4 runs (59 to 66 atoms): 1,144 to 1,597 s each on 32 vCPUs (AMD EPYC).", "relaxation with outer waters by B3LYP-D4 in C-PCM water, in PySCF, 3 runs (59 to 63 atoms): 893 to 2,083 s each on 16 vCPUs (AMD EPYC, Intel Xeon).", "def2-TZVPD single points in PySCF, in three functionals in SMD water, 4 runs (59 to 66 atoms): 885 to 1,449 s each on 32 vCPUs (AMD EPYC, Intel Xeon).", "relaxation with outer waters by B3LYP-D4 in C-PCM water, in PySCF (66 atoms): 1,232 s on 32 vCPUs (AMD EPYC).", "vibrations with outer waters by B3LYP-D4 in C-PCM water, in PySCF, 7 runs (62 to 66 atoms): 2,364 to 4,027 s each on 32 vCPUs (AMD EPYC, Intel Xeon).", "a search for forms with more bound waters by a learned potential (OrbMol-v2, with a cheap continuum), with single points by B3LYP-D4 in C-PCM water in PySCF (29 atoms): 235 s on 8 vCPUs (Intel Xeon)."]}